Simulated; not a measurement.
{"formula": "Nb6Zn7", "space_group": "R-3m", "property": "phonon spectrum", "method": {"name": "harmonic phonons by finite displacements in r²SCAN", "program": "The DFT code for the forces and phonopy 4.13 for the interpolation, with our own scripts for the force constants and sums", "known_error": "In our tests on crystals that r²SCAN makes metals without moments, the entropy at 298 K was typically 2% from the measured one and at worst 13% too low (13 crystals), the highest optical frequency at Γ, without any longitudinal shift, typically 4% and at worst 14% (14), and the zone's boundary wasn't tested."}, "notes": ["The force constants are from frozen waves at 8 distinct wavevectors, on a superlattice that is at least 20 Å across.", "The electrons are smeared by 0.15 eV, which weakens any anomaly that comes from the Fermi surface.", "The sums over the modes are given whether or not the crystal survives to each temperature, and leave out anharmonicity, thermal expansion and the electrons' part.", "The k-points can move a metal's low modes far: in our tests a denser mesh raised one by half in one metal, and made a large imaginary one real in another.", "An instability that the Fermi surface causes between the calculated wavevectors could be missed, as could a weak one to a uniform strain.", "The Debye temperature is that of a Debye spectrum with the same mean frequency, and can lie far from the usual one, which rests on the sound waves.", "The dispersion's lines are in the reciprocal axes of the conventional cell, and run from Γ up to the wave that doubles the primitive cell. A point with * is interpolated, which is least sure for the lowest branches, and can make a real mode imaginary.", "Wavevectors q are in the reciprocal axes of the conventional cell."], "values": {"has_imaginary_modes": false, "highest_frequency_cm-1": 298, "optical_frequencies_at_gamma_cm-1": [98, 98, 110, 110, 136, 139, 142, 142, 149, 149, 149, 156, 156, 163, 168, 168, 169, 169, 170, 176, 180, 180, 182, 196, 196, 202, 205, 205, 237, 237, 237, 237, 239, 264, 287, 298], "frequencies_at_zone_boundary_cm-1": {"q = (0, 0, 3/2)": [57, 57, 59, 59, 101, 106, 119, 119, 136, 139, 142, 148, 148, 149, 149, 153, 153, 165, 165, 169, 172, 172, 178, 179, 179, 192, 192, 192, 209, 209, 217, 233, 235, 235, 239, 239, 269, 287, 298], "q = (1/2, 0, 1/2)": [96, 107, 110, 117, 117, 123, 131, 133, 134, 141, 144, 152, 154, 157, 158, 158, 162, 164, 169, 172, 174, 184, 184, 189, 190, 191, 196, 201, 202, 204, 209, 209, 215, 216, 219, 240, 259, 272, 277], "q = (0, 1/2, 1)": [106, 112, 113, 115, 116, 119, 124, 127, 133, 134, 141, 151, 153, 154, 157, 158, 168, 170, 172, 178, 179, 180, 183, 184, 187, 193, 194, 203, 204, 208, 209, 211, 214, 216, 216, 242, 259, 273, 276]}, "dispersion_cm-1": {"(ζ, 0, 0)": {"ζ = 0": [0, 0, 0, 98, 98, 110, 110, 136, 139, 142, 142, 149, 149, 149, 156, 156, 163, 168, 168, 169, 169, 170, 176, 180, 180, 182, 196, 196, 202, 205, 205, 237, 237, 237, 237, 239, 264, 287, 298], "ζ = 3/4": [73, 75, 93, 97, 114, 120, 123, 136, 141, 141, 142, 143, 146, 150, 154, 158, 160, 162, 167, 172, 174, 178, 178, 181, 184, 189, 190, 196, 203, 205, 213, 226, 227, 229, 233, 237, 274, 275, 287], "ζ = 3/2": [106, 112, 113, 115, 116, 119, 124, 127, 133, 134, 141, 151, 153, 154, 157, 158, 168, 170, 172, 178, 179, 180, 183, 184, 187, 193, 194, 203, 204, 208, 209, 211, 214, 216, 216, 242, 259, 273, 276]}, "(ζ, ζ, 0)": {"ζ = 0": [0, 0, 0, 98, 98, 110, 110, 136, 139, 142, 142, 149, 149, 149, 156, 156, 163, 168, 168, 169, 169, 170, 176, 180, 180, 182, 196, 196, 202, 205, 205, 237, 237, 237, 237, 239, 264, 287, 298], "ζ = 1/3*": [103, 112, 115, 120, 123, 125, 134, 137, 138, 138, 141, 141, 146, 156, 160, 163, 166, 171, 171, 173, 175, 175, 181, 184, 188, 192, 194, 200, 201, 206, 211, 214, 215, 216, 232, 245, 245, 263, 274], "ζ = 1/2": [106, 112, 113, 115, 116, 119, 124, 127, 133, 134, 141, 151, 153, 154, 157, 158, 168, 170, 172, 178, 179, 180, 183, 184, 187, 193, 194, 203, 204, 208, 209, 211, 214, 216, 216, 242, 259, 273, 276]}, "(0, 0, ζ)": {"ζ = 0": [0, 0, 0, 98, 98, 110, 110, 136, 139, 142, 142, 149, 149, 149, 156, 156, 163, 168, 168, 169, 169, 170, 176, 180, 180, 182, 196, 196, 202, 205, 205, 237, 237, 237, 237, 239, 264, 287, 298], "ζ = 3/4*": [29, 29, 54, 83, 83, 117, 117, 136, 139, 143, 143, 143, 145, 151, 151, 154, 154, 166, 166, 167, 170, 170, 180, 180, 180, 190, 194, 194, 207, 207, 208, 235, 235, 237, 238, 238, 267, 287, 298], "ζ = 3/2": [57, 57, 59, 59, 101, 106, 119, 119, 136, 139, 142, 148, 148, 149, 149, 153, 153, 165, 165, 169, 172, 172, 178, 179, 179, 192, 192, 192, 209, 209, 217, 233, 235, 235, 239, 239, 269, 287, 298]}}, "density_of_states": {"bin_width_cm-1": 20, "percent_of_modes": [0, 0, 1, 1, 3, 8, 11, 16, 17, 14, 13, 8, 2, 5, 1]}, "mean_frequency_cm-1": 174, "mean_frequency_by_element_cm-1": {"Nb": 168, "Zn": 179}, "debye_temperature_of_the_mean_frequency_K": 334, "widest_gap_cm-1": 0, "zero_point_energy_meV_per_atom": 32.3, "vibrational_free_energy_meV_per_atom": {"50 K": 32, "100 K": 29, "200 K": 13, "298 K": -14, "600 K": -141, "1000 K": -369}, "vibrational_entropy_J_per_K_mol_atoms": {"50 K": 1.8, "100 K": 8.9, "200 K": 22.1, "298 K": 31.2, "600 K": 48.0, "1000 K": 60.6}, "isochoric_heat_capacity_J_per_K_mol_atoms": {"50 K": 5.4, "100 K": 15.2, "200 K": 21.8, "298 K": 23.4, "600 K": 24.6, "1000 K": 24.8}, "isochoric_specific_heat_at_298_K_J_per_g_K": 0.3, "mean_on_site_force_constant_N_per_m": {"Nb": 165, "Zn": 133}, "rms_displacement_along_one_axis_at_298_K_Å": {"Nb": 0.062, "Zn": 0.071}, "rms_displacement_along_one_axis_at_0_K_Å": {"Nb": 0.034, "Zn": 0.04}, "rms_displacement_by_axis_at_298_K_Å": {"Nb": {"c": 0.061, "perpendicular to c": 0.063}, "Zn": {"c": 0.074, "perpendicular to c": 0.069}}}, "structure": {"cell": {"a": 5.049, "c": 27.27}, "sites": [["Nb", "6c", 0, 0, 0.1648], ["Nb", "6c", 0, 0, 0.3508], ["Nb", "6c", 0, 0, 0.4554], ["Zn", "3a", 0, 0, 0], ["Zn", "18h", 0.1641, 0.8359, 0.7419]], "relaxed_in": "r²SCAN", "starting_structure": "a calculated one from the Materials Project"}, "ground_state": {"method": "r²SCAN", "program": "dft", "energy_above_hull_meV_per_atom": 0, "magnetic_order": "none"}, "notes_on_the_results": {"notes": ["The zone's boundary is listed only where a wave doubles the cell. The softest mode there has 55% of its kinetic energy on Zn and 45% on Nb, and moves the atoms mostly perpendicular to c.", "The spectrum has no gap wider than 6 cm⁻¹."]}, "run_times": {"this_property": ["r²SCAN single point (13 atoms, 512 k-points): 27 s on 4 vCPUs (AMD EPYC).", "r²SCAN single point, 88 runs: from 33 s (13 atoms, 512 k-points) to 4.7 min (52 atoms, 128 k-points) on 16 vCPUs, summing to 3.4 h.", "phonopy, phonon spectrum and thermal properties from given force constants (13 atoms): 3 s on 4 vCPUs (AMD EPYC).", "phonopy, phonon density of states from given force constants (13 atoms): 2 s on 4 vCPUs (AMD EPYC).", "phonopy, phonon dispersion from given force constants (13 atoms): 2 s on 4 vCPUs (AMD EPYC).", "Together these used 54 vCPU-hours."]}}